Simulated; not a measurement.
{"material": "amorphous SiO₂/largely crystalline HfO₂ with an oxide layer of 50% Na and 50% Zr", "family": "dipole layers between amorphous silica and largely crystalline hafnia", "design": {"dopant": "Zr", "codopant": "Na", "share": 50}, "added_cations_1e14_per_cm2": {"Na": 3.63, "Zr": 3.63}, "method": "Learned potentials made this structure. NEP89 quenched the two films, and PET-MAD relaxed them, and then, with every mass set to 25 u, melted the middle of the stack at 5000 K, held it at 3200 K for 4.5 ps, cooled it to 1400 K in 9 ps and then to 100 K, and relaxed it. r²SCAN at 500 eV (PAW, Γ point, dipole correction) then relaxed it for up to 12 steps, towards 0.12 eV/Å. Atoms tagged 0 stayed where the potentials put them, and those tagged 2 moved as one body. The undoped stacks' and crystalline oxides' values were calculated beforehand in the DFT code, with the same PAW files. A threshold shift is the vacuum step of a blank, which is the same stack with a layer of HfO₂, less this stack's.", "check_against_measurements": "This method missed its check: for six elements, differences between mean shifts were 0.32 V off, where 0.25 was allowed and predicting no change gives 0.44. That supports a large change's direction, and not its size. The other quantities are unchecked. No measured shift was compared for Na. No measured shift was compared for Zr.", "limits": "There is no silicon channel, gate metal or fixed charge, and the layer was put at the interface by hand. The potentials have no explicit long-range electrostatics. PET-MAD's energies favour large dipoles more than r²SCAN's do, so it probably exaggerates differences between layers. The slab's free faces can set its gap. The melt's height is fixed by an assumed volume for each oxide, which the added thickness mostly repeats.", "note": "This is one small glass. Its step scatters from glass to glass by 0.6 to 1.2 V, depending on the layer, so only the mean of many is a prediction. A state's shares are as the DFT code divides it among the atoms, and another division would give other shares.", "zero_of_the_shifts": "The blank only adds HfO₂ to HfO₂, which should shift nothing, yet its vacuum step lies 0.26 ± 0.05 V from that of the stack with no layer, for an unknown cause. So the zero of these shifts is unsure by about that much, and those from the blank were mostly more negative than the measured ones.", "threshold_shift_of_all_cells_V": {"mean": -0.966, "standard_error": 0.083, "cells": 127, "mean_from_the_stack_with_no_layer": -0.701}, "r2SCAN": {"vacuum_step_hafnia_less_silica_eV": -0.413, "slab_gap_eV": 4.342, "highest_filled_state_shares": {"Si": 0.0, "O": 0.95, "Hf": 0.04, "Na": 0.0, "Zr": 0.01}, "lowest_empty_state_shares": {"Si": 0.24, "O": 0.67, "Hf": 0.01, "Na": 0.04, "Zr": 0.05}, "threshold_shift_V": -0.438, "largest_force_left_eV_per_angstrom": 0.095, "dopants": {"Na": {"effective_coordination_number": 4.51, "oxygen_bond_angstrom": 2.444, "share_of_its_oxygens_on_Si": 0.53, "share_of_its_oxygens_on_Hf": 0.47}, "Zr": {"effective_coordination_number": 4.52, "oxygen_bond_angstrom": 2.02, "share_of_its_oxygens_on_Si": 0.12, "share_of_its_oxygens_on_Hf": 0.69}}, "Si_O_Si_bridges": 46, "oxygens_on_one_Si": 4, "O_O_bonds": 0}, "structure_from_the_learned_potentials": {"cell_angstrom": [10.5, 10.5, 29.0], "elements": "Si O Si O O O O O O Si O O O O Si Si O Si O Si O O O O Si O Si Si O O Si O O Si Si Si O O O Si O Si O O O Si Si Si Si O O O O O O O O O O O Si Si O O Si O O Si O O O O O O O Hf Hf O O Hf O O O Hf O O Hf O Hf O O Hf O Hf O O Hf Hf O O Hf O O Hf O O O O Hf Hf Hf O O O O O Hf O Hf O O O O O O O O Hf Hf O O O Hf Hf Hf O O O O O O Hf Hf O O O Na Na O O Na Zr Na Zr O O Zr O O O Zr O", "tags": "000101000011010100011110011110011111011001010010000110010001110111100011112121111121212121212111112212112121222211122122222112111221221212221222111111111111111111", "positions_angstrom": [[9.522, 5.212, 6.602], [1.116, 10.161, 7.812], [8.882, 2.516, 6.595], [0.96, 9.694, 12.568], [2.77, 6.05, 5.769], [8.354, 3.111, 12.941], [8.828, 3.955, 5.818], [6.67, 3.954, 9.168], [2.35, 8.626, 5.887], [1.227, 9.735, 6.223], [0.247, 7.203, 12.678], [8.638, 5.692, 12.926], [7.623, 1.512, 6.328], [4.421, 8.415, 10.112], [9.323, 7.994, 6.542], [3.275, 4.528, 9.345], [2.025, 3.406, 5.507], [4.542, 7.228, 9.052], [2.175, 1.933, 7.558], [3.799, 1.044, 10.922], [8.591, 1.494, 10.756], [0.798, 1.77, 9.757], [2.713, 2.05, 11.644], [5.944, 7.46, 8.234], [6.15, 8.318, 6.854], [4.029, 10.282, 11.924], [9.199, 7.023, 12.218], [10.1, 8.093, 9.654], [3.055, 0.536, 9.561], [8.635, 5.38, 7.969], [1.447, 2.0, 6.1], [7.221, 9.818, 10.895], [5.338, 1.759, 10.907], [6.98, 9.166, 12.384], [7.948, 4.518, 13.81], [1.441, 2.766, 10.896], [1.71, 0.561, 5.38], [4.188, 3.23, 9.465], [5.642, 8.216, 12.332], [3.375, 7.465, 6.338], [9.518, 6.581, 5.759], [9.117, 2.87, 11.503], [7.717, 8.217, 6.434], [4.18, 5.81, 9.769], [3.365, 7.484, 7.963], [2.111, 4.739, 6.483], [1.302, 8.288, 11.965], [8.258, 4.146, 8.945], [6.875, 0.624, 7.494], [3.033, 4.495, 7.779], [9.944, 7.774, 8.048], [6.715, 10.241, 13.548], [0.198, 2.927, 11.907], [5.924, 9.937, 6.946], [8.842, 2.826, 8.193], [9.702, 9.629, 10.027], [4.935, 7.755, 5.882], [0.576, 4.932, 6.982], [10.242, 9.147, 5.853], [1.081, 7.986, 10.325], [8.382, 0.031, 9.996], [5.669, 2.682, 9.529], [5.98, 1.523, 8.486], [9.138, 7.101, 10.575], [4.222, 8.655, 11.685], [8.885, 4.094, 10.444], [8.284, 8.263, 12.799], [1.67, 0.915, 8.71], [10.326, 1.927, 6.223], [8.086, 10.448, 8.339], [1.97, 4.187, 10.266], [2.903, 7.906, 12.227], [3.937, 2.826, 14.639], [8.421, 8.912, 19.513], [1.473, 4.666, 23.616], [1.462, 9.839, 17.401], [8.478, 6.111, 22.086], [10.273, 0.9, 17.934], [6.529, 8.986, 17.625], [10.171, 7.639, 19.348], [5.043, 5.257, 16.285], [1.519, 1.145, 20.043], [6.721, 2.275, 21.61], [10.392, 2.206, 19.473], [1.467, 2.222, 23.553], [6.87, 6.3, 17.897], [3.222, 3.518, 23.192], [1.408, 6.314, 19.882], [6.723, 3.525, 23.196], [9.754, 3.709, 18.193], [4.976, 9.916, 23.612], [3.242, 2.378, 19.534], [10.22, 7.518, 21.595], [3.16, 7.654, 19.426], [8.512, 1.42, 19.927], [1.486, 8.809, 19.322], [8.529, 10.244, 17.926], [4.933, 10.269, 18.258], [6.726, 10.245, 21.799], [8.479, 9.923, 23.61], [6.634, 2.311, 19.526], [3.226, 4.989, 21.8], [2.994, 6.232, 17.804], [6.765, 7.686, 19.399], [10.223, 10.244, 21.789], [5.009, 3.57, 19.864], [3.221, 2.268, 21.605], [10.175, 6.197, 17.753], [4.976, 0.86, 22.09], [10.226, 8.772, 23.178], [1.474, 0.856, 22.078], [10.215, 2.272, 21.599], [3.091, 0.926, 18.035], [1.547, 3.585, 19.474], [8.502, 6.385, 19.932], [8.474, 2.23, 23.562], [4.976, 6.107, 22.089], [1.511, 3.684, 16.49], [3.228, 8.77, 23.183], [6.736, 7.523, 21.604], [3.23, 7.516, 21.6], [3.228, 10.241, 21.792], [4.97, 4.668, 23.62], [4.947, 0.383, 16.182], [4.969, 8.803, 19.7], [1.476, 7.475, 23.548], [4.934, 1.05, 19.934], [1.288, 4.944, 18.052], [8.435, 5.063, 17.436], [8.486, 7.479, 23.561], [6.725, 4.996, 21.807], [1.725, 8.57, 15.822], [8.474, 0.864, 22.084], [1.475, 6.102, 22.082], [5.174, 4.923, 18.297], [4.969, 2.225, 23.566], [6.971, 3.797, 18.18], [4.981, 7.476, 23.559], [8.475, 4.673, 23.617], [10.225, 4.99, 21.796], [4.958, 6.294, 19.816], [6.731, 8.773, 23.188], [10.222, 3.519, 23.188], [1.477, 9.916, 23.603], [8.407, 4.548, 15.396], [3.741, 3.439, 17.804], [6.146, 1.939, 13.19], [10.192, 9.124, 14.582], [6.733, 0.924, 18.131], [6.344, 4.516, 13.634], [10.181, 2.316, 16.06], [2.938, 2.236, 16.294], [2.418, 0.252, 13.752], [6.297, 9.649, 15.545], [1.606, 0.815, 15.856], [3.086, 6.032, 14.513], [3.336, 7.402, 15.96], [3.441, 8.845, 17.688], [10.124, 8.882, 17.636], [5.028, 8.129, 15.262], [4.531, 4.725, 14.549], [8.264, 10.179, 15.959]]}, "structure_after_r2SCAN": {"cell_angstrom": [10.5, 10.5, 29.0], "elements": "Si O Si O O O O O O Si O O O O Si Si O Si O Si O O O O Si O Si Si O O Si O O Si Si Si O O O Si O Si O O O Si Si Si Si O O O O O O O O O O O Si Si O O Si O O Si O O O O O O O Hf Hf O O Hf O O O Hf O O Hf O Hf O O Hf O Hf O O Hf Hf O O Hf O O Hf O O O O Hf Hf Hf O O O O O Hf O Hf O O O O O O O O Hf Hf O O O Hf Hf Hf O O O O O O Hf Hf O O O Na Na O O Na Zr Na Zr O O Zr O O O Zr O", "tags": "000101000011010100011110011110011111011001010010000110010001110111100011112121111121212121212111112212112121222211122122222112111221221212221222111111111111111111", "positions_angstrom": [[9.522, 5.212, 6.602], [1.116, 10.161, 7.812], [8.882, 2.516, 6.595], [1.025, 9.772, 12.384], [2.77, 6.05, 5.769], [8.379, 3.066, 12.921], [8.828, 3.955, 5.818], [6.67, 3.954, 9.168], [2.35, 8.626, 5.887], [1.227, 9.735, 6.223], [0.322, 7.276, 12.617], [8.841, 5.625, 12.826], [7.623, 1.512, 6.328], [4.408, 8.464, 10.044], [9.323, 7.994, 6.542], [3.275, 4.531, 9.346], [2.025, 3.406, 5.507], [4.542, 7.228, 9.052], [2.175, 1.933, 7.558], [3.812, 1.053, 10.913], [8.616, 1.465, 10.738], [0.8, 1.78, 9.742], [2.738, 2.065, 11.614], [5.944, 7.46, 8.234], [6.15, 8.318, 6.854], [4.097, 10.288, 11.896], [9.294, 7.0, 12.159], [10.16, 8.102, 9.628], [3.064, 0.543, 9.55], [8.635, 5.38, 7.969], [1.447, 2.0, 6.1], [7.277, 9.719, 10.755], [5.348, 1.773, 10.897], [7.038, 9.097, 12.238], [8.034, 4.532, 13.716], [1.454, 2.759, 10.893], [1.71, 0.561, 5.38], [4.2, 3.245, 9.452], [5.697, 8.157, 12.189], [3.375, 7.465, 6.338], [9.518, 6.581, 5.759], [9.136, 2.842, 11.489], [7.717, 8.217, 6.434], [4.176, 5.82, 9.779], [3.365, 7.484, 7.963], [2.111, 4.739, 6.483], [1.361, 8.336, 11.867], [8.258, 4.146, 8.945], [6.875, 0.624, 7.494], [3.033, 4.495, 7.779], [9.944, 7.774, 8.048], [6.786, 10.241, 13.32], [0.212, 2.918, 11.899], [5.924, 9.937, 6.946], [8.842, 2.826, 8.193], [9.782, 9.645, 9.984], [4.935, 7.755, 5.882], [0.576, 4.932, 6.982], [10.242, 9.147, 5.853], [1.158, 7.978, 10.24], [8.442, 0.016, 9.962], [5.674, 2.684, 9.528], [5.98, 1.523, 8.486], [9.215, 7.092, 10.524], [4.272, 8.673, 11.623], [8.897, 4.069, 10.432], [8.308, 8.188, 12.728], [1.67, 0.915, 8.71], [10.326, 1.927, 6.223], [8.086, 10.448, 8.339], [1.969, 4.189, 10.258], [2.95, 7.955, 12.182], [4.079, 2.86, 14.287], [8.531, 8.846, 19.147], [1.58, 4.603, 23.218], [1.583, 9.881, 17.048], [8.586, 6.048, 21.687], [10.363, 0.948, 17.532], [6.613, 8.977, 17.314], [10.312, 7.654, 18.956], [5.032, 5.304, 15.94], [1.623, 1.094, 19.637], [6.829, 2.212, 21.212], [10.519, 2.191, 19.102], [1.574, 2.16, 23.155], [6.862, 6.329, 17.51], [3.329, 3.455, 22.794], [1.508, 6.279, 19.511], [6.83, 3.462, 22.798], [9.92, 3.785, 17.947], [5.084, 9.854, 23.214], [3.356, 2.355, 19.151], [10.327, 7.455, 21.196], [3.255, 7.619, 19.061], [8.619, 1.339, 19.507], [1.588, 8.787, 18.979], [8.644, 10.268, 17.616], [5.0, 10.257, 17.897], [6.834, 10.182, 21.401], [8.586, 9.86, 23.212], [6.732, 2.279, 19.145], [3.334, 4.926, 21.402], [3.06, 6.227, 17.453], [6.814, 7.69, 19.016], [10.33, 10.181, 21.39], [5.102, 3.537, 19.511], [3.328, 2.205, 21.206], [10.348, 6.271, 17.353], [5.084, 0.797, 21.692], [10.334, 8.709, 22.78], [1.581, 0.794, 21.679], [10.322, 2.209, 21.2], [3.186, 0.911, 17.649], [1.697, 3.55, 19.102], [8.62, 6.244, 19.4], [8.582, 2.167, 23.164], [5.084, 6.044, 21.691], [1.641, 3.703, 16.124], [3.335, 8.707, 22.784], [6.844, 7.46, 21.205], [3.337, 7.454, 21.202], [3.336, 10.178, 21.394], [5.078, 4.606, 23.222], [5.017, 0.365, 15.796], [5.056, 8.79, 19.352], [1.583, 7.412, 23.15], [5.039, 1.013, 19.551], [1.372, 4.933, 17.705], [8.557, 5.186, 17.353], [8.593, 7.416, 23.162], [6.833, 4.933, 21.408], [1.865, 8.632, 15.446], [8.581, 0.801, 21.686], [1.583, 6.04, 21.683], [5.284, 4.892, 17.937], [5.076, 2.162, 23.168], [7.103, 3.829, 17.919], [5.089, 7.413, 23.16], [8.583, 4.61, 23.219], [10.332, 4.927, 21.398], [5.044, 6.264, 19.448], [6.839, 8.71, 22.79], [10.329, 3.456, 22.79], [1.584, 9.854, 23.205], [8.474, 4.568, 15.28], [3.909, 3.379, 17.414], [6.102, 1.905, 13.243], [10.213, 9.208, 14.393], [6.805, 0.93, 17.718], [6.459, 4.643, 13.406], [10.254, 2.413, 15.647], [3.042, 2.253, 15.905], [2.633, -0.232, 13.803], [6.397, 9.61, 15.274], [1.69, 0.837, 15.525], [3.119, 6.053, 14.16], [3.422, 7.365, 15.628], [3.533, 8.834, 17.346], [10.25, 8.932, 17.282], [5.105, 8.107, 14.944], [4.594, 4.776, 14.187], [8.362, 10.156, 15.659]]}, "run_times": ["melt and quench of 2 cells with the learned potential PET-MAD, 64 runs (162 atoms): 2,088 to 6,656 s each on 4 vCPUs (AMD EPYC, Intel Xeon).", "r²SCAN relaxation, 127 runs (162 atoms): 109 to 982 s each on 16 vCPUs (AMD EPYC, Intel Xeon).", "HSE06 single point, 4 runs (162 atoms): 477 to 1,001 s each on 16 vCPUs (AMD EPYC, Intel Xeon)."]}